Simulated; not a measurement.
{"formula": "Li3Co4O8", "space_group": "R-3m", "property": "magnetocrystalline anisotropy and orbital moments", "method": {"name": "r²SCAN with spin–orbit coupling, by second variation with a local stand-in for r²SCAN's exchange–correlation kernel in the spins' response", "program": "dft", "known_error": "Our tests hardly cover such a crystal, and so don't give its error."}, "notes": ["Orbital moments are means over a site's atoms, within atomic spheres, in second variation, and positive where parallel to the atom's spin.", "None of the insulators with first-row d³ or high-spin d⁵ ions that we set against measurement had a measured anisotropy over 0.3 meV per magnetic atom. Where the calculated one was larger, PBE and r²SCAN have differed by as much as a factor of two or three.", "The finest k-mesh has 512 points, with 144 empty bands and a smearing of 0.05 eV.", "The anisotropy is for 0 K, and includes the dipolar energy. We haven't tested the orbital moments against measurements.", "The remaining notes are on the crystal's structure and ground state.", "In our tests on oxides, the gap in r²SCAN with a U missed measured ones by 0.5 eV on average, and was about as often too wide as too narrow.", "r²SCAN+U can choose the wrong magnetic order, or give one to a crystal that really has none."], "caution": "Some of these results are doubtful; see the notes after them.", "structure": {"cell": {"a": 5.602, "c": 14.161}, "sites": [["Li", "9d", 0.5, 0, 0.5], ["Co", "3a", 0, 0, 0], ["Co", "9e", 0.5, 0, 0], ["O", "6c", 0, 0, 0.2605], ["O", "18h", 0.1629, 0.8371, 0.0702]], "relaxed_in": "r²SCAN+U (U = 2.3 eV on Co)", "starting_structure": "a calculated one from the Alexandria database"}, "values": {"anisotropy_constant_MJ_per_m3": 0.5, "anisotropy_energy_meV_per_magnetic_atom": 0.4, "easy_axis": "c", "direction_is_clear_of_the_known_error": null, "orbital_moments_μB": {"spins along c": {"Co1": 0.008, "Co2": 0.004}, "spins along a": {"Co1": 0.05, "Co2": 0.006}}}, "ground_state": {"method": "r²SCAN+U", "program": "dft", "energy_above_hull_meV_per_atom": 18, "magnetic_order": "antiferromagnetic"}, "notes_on_the_results": {"notes": ["In the calculated order, spins are parallel out to 5.60 Å, and opposed in all of the Co1–Co1 pairs at 5.72 Å and in all at 8.01 Å. An element's sites are numbered as they come in the structure. The real crystal's pattern can be another.", "These values may be far off, even in sign, since it is an insulator whose Co has 3 of one spin's d orbitals, and 2 of the other's, over 80% full.", "Spin–orbit coupling is added to the collinear state by second variation. In r²SCAN the spin moments within atomic spheres are Co1 ±0.62, Co2 ±0.05 μB. This calculation leaves out the U, so its moments and gap differ from the ground state's. Without spin–orbit coupling, and on a rough k-mesh, the gap is about 0.2 eV.", "The easy axis comes out as c. Spins at right angles to it, along a, cost 0.398 meV per magnetic atom more, so K = 0.50 MJ/m³.", "In meV per magnetic atom, the energy along a less that along c is made of +0.40 from spin–orbit coupling in second variation and +0.00 from the dipolar fields of every atom's moment, an anion's too (without a sample's shape). Half the change in each element's spin–orbit energy is Li +0.00, Co +0.37, O +0.02. That splits what two elements cause together equally between them, and would add up to the first part if second order were exact.", "The DFT code's own check of how the spins respond is poor here, so second variation may be far off a self-consistent result."]}, "run_times": {"this_property": ["r²SCAN single point with force-theorem magnetic anisotropy, 2 runs (30 atoms, 32 k-points, spin-polarised): 1.8 to 1.9 min each on 4 vCPUs (Intel Xeon).", "r²SCAN single point with force-theorem magnetic anisotropy, 4 runs (30 atoms, 64 k-points, spin-polarised): from 38 s to 2.8 min (512-point k-mesh for the non-self-consistent bands) on 16 vCPUs (Intel Xeon), summing to 6.2 min.", "pymatgen, Ewald sums of magnetic dipoles: 2 s on 4 vCPUs (AMD EPYC).", "Together these used 1.9 vCPU-hours."]}}